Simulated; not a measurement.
{"formula": "Mg3ZnSn3", "space_group": "Cmmm", "property": "relaxed structure and formation energy", "method": {"name": "r²SCAN", "program": "dft", "known_error": "On alloys and other crystals with few anions or none in our tests, it missed measured formation enthalpies by 0.05 eV per atom and volumes by 1.5% on average. Its competing phases and elements may have used any of our builds. Put on one zero, their energies agreed within 0.13 meV per atom in nine of ten, but about one magnetic run in fifty ended in another state."}, "notes": ["The values with spin–orbit coupling rest on a further run, with no atom moved. All the others leave it out.", "The hull is built from a list of measured and predicted phases of these elements, in the same method. Most of those were relaxed by a learned potential and then loosely by DFT, which in a few left the potential's cell as it was.", "The states at the Fermi level are averaged over about 0.1 eV.", "A label such as Mg1 counts that element's sites, in the structure's order.", "The formation energy is relative to hcp Mg, hcp Zn and grey Sn.", "Our list of phases has no other structure of this formula, so none was compared.", "r²SCAN puts grey tin, the reference for Sn, about 0.1 eV per atom too far below white tin, the metal (against the real difference in Mehl et al., arXiv:2010.07168). So a metal's formation energy can be about 0.1 eV too high for each Sn atom, as our fit to measured intermetallics also finds, with a wide scatter. That changes its energy above the hull only where elemental Sn is a competing phase."], "values": {"formation_energy_eV_per_atom": -0.024, "energy_above_hull_meV_per_atom": 151, "cohesive_energy_eV_per_atom": 2.36, "band_gap_eV": 0.0, "states_at_fermi_level_per_eV_per_atom": 0.37, "unenhanced_sommerfeld_coefficient_mJ_per_K2_per_mol_of_atoms": 0.87, "density_g_per_cm3": 5.02, "volume_Å3_per_atom": 23.35, "magnetic_order": "none", "formation_energy_with_spin_orbit_eV_per_atom": -0.023, "band_gap_with_spin_orbit_eV": 0.0, "states_at_fermi_level_with_spin_orbit_per_eV_per_atom": 0.36, "dimensions_of_bonding": 3, "is_polar": false, "nearest_neighbours_Å": {"Zn–Sn": 2.85, "Mg–Zn": 2.93, "Sn–Sn": 3.1}, "neighbours": {"Mg1": "2 Zn at 2.94 Å, 6 Sn (2 at 3.11, 2 at 3.25 and 2 at 3.27 Å) and 4 Mg at 3.15 Å", "Mg2": "2 Zn at 2.93 Å, 6 Sn (2 at 2.99, 2 at 3.10 and 2 at 3.14 Å) and 2 Mg at 3.15 Å", "Zn": "2 Sn at 2.85 Å and 6 Mg (4 at 2.93 and 2 at 2.94 Å)", "Sn1": "2 Zn at 2.85 Å and 6 Mg (4 at 2.99 and 2 at 3.11 Å)", "Sn2": "4 Sn (2 at 3.10 and 2 at 3.19 Å) and 6 Mg (4 at 3.14 and 2 at 3.27 Å)", "Sn3": "4 Sn (2 at 3.10 and 2 at 3.19 Å) and 6 Mg (4 at 3.10 and 2 at 3.25 Å)"}, "lowest_mixture_of_other_formulas": [{"formula": "Mg2Sn", "space_group": "Fm-3m", "share_of_atoms": 0.536, "formation_energy_eV_per_atom": -0.26, "structure_is_from": "the Materials Project"}, {"formula": "Sn", "share_of_atoms": 0.25}, {"formula": "MgZn2", "space_group": "P6_3/mmc", "share_of_atoms": 0.214, "formation_energy_eV_per_atom": -0.165, "structure_is_from": "the Materials Project"}], "energy_above_that_mixture_meV_per_atom": 151}, "structure": {"cell": {"a": 8.794, "b": 9, "c": 8.261}, "sites": [["Mg", "4k", 0, 0, 0.2156], ["Mg", "8m", 0.25, 0.25, 0.2347], ["Zn", "4i", 0, 0.2593, 0], ["Sn", "4g", 0.2896, 0, 0], ["Sn", "4h", 0.258, 0, 0.5], ["Sn", "4j", 0, 0.249, 0.5]], "relaxed_in": "r²SCAN", "before_relaxation": {"source": "a calculated one from the Alexandria database", "space_group": "Cmmm", "cell": {"a": 9.063, "b": 9.337, "c": 7.894}, "sites": [["Mg", "4k", 0, 0, 0.2214], ["Mg", "8m", 0.25, 0.25, 0.2395], ["Zn", "4i", 0, 0.2582, 0], ["Sn", "4g", 0.2911, 0, 0], ["Sn", "4h", 0.2681, 0, 0.5], ["Sn", "4j", 0, 0.2401, 0.5]]}}, "notes_on_the_results": {"notes": ["DFT reaches this structure both by itself and after a learned potential has taken the relaxation's first steps. No distortion of lower symmetry was looked for, except any that an order of spins or orbitals brings, so the crystal may be unstable against one.", "No lower state came from starting with parallel or opposed spins."]}, "run_times": {"relaxation_and_ground_state": ["The learned potential PET-MAD, first guess at the structure, which DFT may not use (14 atoms): 13 s on 4 vCPUs (Intel Xeon).", "r²SCAN single point, 12 runs (14 atoms): from 15 s (108 k-points, light settings) to 98 s (96 k-points, spin-polarised, light settings) on 4 vCPUs (Intel Xeon), summing to 8.3 min.", "r²SCAN single point, 11 runs: from 5 s (14 atoms, 108 k-points, spin-polarised, light settings) to 37 s (28 atoms, 64 k-points, spin-polarised, light settings) on 16 vCPUs, summing to 2.3 min.", "r²SCAN relaxation, 6 runs (14 atoms): from 6 s (48 k-points, 4 steps) to 43 s (288 k-points, 10 steps) on 16 vCPUs, summing to 2.5 min.", "r²SCAN single point with band energies (14 atoms, 150 k-points, bands at 139 k-points): 10 s on 16 vCPUs (AMD EPYC).", "r²SCAN single point with density of states (14 atoms, 64 k-points, 512-point k-mesh for the density of states): 8 s on 16 vCPUs (AMD EPYC).", "r²SCAN+SOC single point with density of states (14 atoms, 64 k-points, 512-point k-mesh for the density of states): 41 s on 16 vCPUs (Intel Xeon).", "Together these used 2.1 vCPU-hours."]}}